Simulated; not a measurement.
{"subject": "A step of wet etching: the Mo–O bond of MoO₂(OH)–OMoO₂OH, attacked in water by acetic acid, with 3 further water molecules", "context": "The cluster is a free molecule that stands for one site of MoO₃, as on the metal in an oxidising bath, with no lattice to hold it. A metal starts with at most four neighbours here, fewer than it has in many solids, and so may react far more easily than its film. Its levels include its uptake of water, which is taken to be fast, so they aren't like for like with a nonmetal's. It can take up only the case's own few waters, which it shares with any second metal, so it may still have too few. The etchant is met in etchants and developers with acetic acid. Clusters and etchants are crossed systematically, so this needn't be a workable etch, and one step's rate isn't a film's etch rate.", "cluster_smiles": "[O]=[Mo](=[O])([OH])[O:2][Mo:1](=[O])(=[O])[OH]", "etchant_smiles": "[OH:3]C(C)=O", "numbered_atoms": "1 is the centre, 2 leaves it, and 3 or an atom like it attacks. Protons on N, O, S and halogens are free to move, so the names are of the starting forms.", "total_charge": 0, "method": {"search": "A learned potential (OrbMol-v2), with a correction for the solvent that we fitted to DFT, searched at random for the complexes, intermediates and saddles, with protons passing directly or by way of the other molecules. It kept only paths on which the named etchant breaks the named bond, though a water may bind the centre too, and which leave the cluster's other bonds whole. So an attack by another of the molecules, on another bond or on a capping group may be faster. It also left out structures with a further bridge to a metal, which can be much lower. Most of that search ran on a quicker network that we taught to copy the potential, which then refined the lowest. A second search tried more of the waters on each metal, and other ways of sharing them and their protons, at the minima and saddles of the likelier paths, and a third did so again at those that then seemed to decide the barrier. DFT converged those that seemed clearly lower, and ωB97M-V chose among them. B3LYP-D4 binds each of a metal's ligands about 10 kJ/mol more weakly than ωB97M-V. That, and its liking for H₃O⁺, were then allowed for in choosing those forms, the paths and the side wells. All structures are closed shells, so no path by way of radicals, or of the solid's own electrons and holes, was searched.", "structures_and_vibrations": "B3LYP-D4 in PySCF, in a C-PCM continuum of water with SMD's radii (but at least 2 Å for metals), then converged the lowest candidates, followed each saddle downhill to both its ends by relaxations in short steps, and gave the vibrations, by differences of its forces. Its basis is def2-SVP on H to F, and def2-TZVP on heavier atoms without the main groups' f functions, with diffuse functions on N, chalcogens and halogens. Every structure, vibration and energy here is from DFT or beyond. ", "energies": "Final energies are single points by PySCF, in the def2-TZVPD basis with density fitting, in SMD's continuum of water at 25 °C, with SMD18's radii for Br and I and at least 2 Å for each metal. Elements past Kr have def2's scalar-relativistic core potentials, and there is no other relativity, no spin–orbit coupling and no counterpoise correction. The second continuum is C-PCM, with 1.2 times the van der Waals radii (1.32 Å for H, and at least 2.4 Å for metals) and no surface tensions. The values in a vacuum are on the same structures. There most ions with two or more negative charges don't bind their last electrons, which only the basis holds in. CCSD(T) is a composite estimate of its basis limit in a vacuum, with ωB97M-V's solvation energy added: Hartree–Fock in quadruple zeta, MP2's correlation extrapolated from triple and quadruple zeta (both by PySCF), and Psi4's DLPNO-CCSD(T) less its local MP2 in triple zeta, with its normal cut-offs, but for a tight one on pairs and looser ones on triples. The bases are jun-cc-pV(n+d)Z for H, B to F and Al to Cl, cc-pwCVnZ for the d block, and aug-cc-pwCVnZ less its highest diffuse shell for the heavier p block, with core potentials from Cu on. The d block's outer cores and the heavier p block's d shells are correlated, and other cores are frozen. On 14 small reactions of ours, the local approximation was 0.014 eV (0.6% of their mean size) from canonical CCSD(T) on average, and at most 0.04 eV (3%), and bound every complex a little too weakly.", "charges_and_bond_orders": "Charges, Wiberg's bond orders (both in intrinsic atomic orbitals) and frontier levels are ωB97M-V's in SMD. Atoms are numbered by their lines in that point's own structure, and angles are in degrees.", "free_energies": "A free energy adds to each method's energy the zero-point and thermal terms of a rigid rotor and harmonic oscillator, with Grimme's free-rotor entropy for soft modes, at 1 mol/L. Each state is the lowest arrangement that was found for it, with no symmetry number or entropy of conformers, so values are for one bond. Changes of conformer and of hydrogen bonds, the moves of protons away from an intermediate's centre or within the reactants' and products' complexes, and a metal's uptake of water are all taken to be fast.", "barriers_and_rates": "The barrier is the largest rise in free energy along the path, from the separate reactants, their complex, or any intermediate that is reached before that rise's top. B3LYP-D4, with estimated thermal terms, judges which minima off the path are so reached. But where such a minimum seemed deep enough to raise the barrier, and its way in lay within about 30 kJ/mol of that top, ωB97M-V at 25 °C settles it for all methods. Every method's barrier is along the path that is lowest by ωB97M-V, which needn't be its own lowest. Rates are Eyring's, with no tunnelling or recrossing. The continuum is that of pure water at 25 °C at every temperature, which is a rough stand-in for a hot or concentrated bath, and its own entropy is counted in the energy. Bringing molecules together costs a gas's entropy here, so a barrier from the separate reactants probably grows too fast with temperature, by roughly 15 kJ/mol in 100 K, and these rates give no reliable activation energy."}, "known_errors": "These calculations missed their check against measurements, in every method. On 31 measured rates of molecules in water, ωB97M-V's barriers are 13 kJ/mol (17%) off on average, which is over a hundredfold in rate. It orders 49 of 53 clearly different pairs of molecules' rates rightly, but its differences are about as far off as the measured ones are large. Against 19 etch rates of Si, Ge and their compounds, each taken as one site's barrier, it's 27 kJ/mol (30%) off, and orders only 16 of 21 clear pairs rightly, so it doesn't predict selectivities. Its 22 activation energies are 30 kJ/mol (51%) too low on average. No molecule tested an oxidation, fluoride's attack on Si, or any bond of Si or Ge but Si–O, and nothing tested HfO₂, ZrO₂, a low-k film or any III–V compound but AlN. For metals, ωB97M-V's barriers are 15 kJ/mol (29%) too low on average for eight exchanges on dissolved Al and Ga. Against nine etch rates of metals' oxides they are 44 (54%) too low, and order only 8 of 14 clear pairs rightly. In our own tests, three new searches in place of the one, with an earlier and less thorough way of following them up, moved 102 barriers by 4 kJ/mol (6%) on average, 13 of them by over 10, and by at most 26. Converging and vibrating the structures again in a triple-zeta basis on every atom moved 21 smaller cases' barriers by 1.2 kJ/mol (1.4%) on average, and by at most 4. The forces leave out the grid's response. Adding it, on a finer grid, moved 34 structures' free energies by 0.3 kJ/mol on average (0.4% of a typical barrier), and by at most 3.", "separate_reactants": {"about": "The zero of every level is the cluster alone at 1 mol/L, and the etchant together with its waters at 1 mol/L, each in the continuum. Its metal has taken up no more water there, so the other levels include any that it then binds.", "cluster": {"centre": "Mo6", "centre's_charge": 1.97, "centre's_neighbours": [{"atoms": "Mo6–O5", "group": "O(Mo), which leaves", "length_ang": 1.88, "bond_order": 0.76, "charge": -0.8, "hydrogen_bonds_accepted": 0}, {"atoms": "Mo6–O7", "group": "O", "length_ang": 1.697, "bond_order": 1.72, "charge": -0.62, "hydrogen_bonds_accepted": 0, "angle_from_the_leaving_atom": 110}, {"atoms": "Mo6–O8", "group": "O", "length_ang": 1.695, "bond_order": 1.73, "charge": -0.61, "hydrogen_bonds_accepted": 0, "angle_from_the_leaving_atom": 108}, {"atoms": "Mo6–O9", "group": "OH", "length_ang": 1.867, "bond_order": 0.87, "charge": -0.77, "hydrogen_bonds_accepted": 0, "angle_from_the_leaving_atom": 111}], "highest_filled_eV": -11.493, "lowest_empty_eV": -0.696, "imaginary_modes_counted_as_real_per_cm": ["28i"]}, "etchant_with_its_waters": {"molecules": "C₂H₄O₂ + 3 H₂O", "highest_filled_eV": -10.681}}, "mechanism": "binding first: the metal takes a new group, beside its waters or in place of one, and the bond breaks afterwards", "lowest_path_found": [{"point": "the reactants' complex", "molecules": "Mo₂H₆O₉ + C₂H₄O₂ + H₂O", "free_energy_at_25_C_kJ_per_mol": {"ωB97M-V": -3.3, "PBE0-D3(BJ)": 0.2, "r²SCAN-D4": -14.3, "LC-ωPBE-D3(BJ)": -4.3, "ωB97M-V in C-PCM": -10.8}, "energy_without_thermal_terms_by_ωB97M-V_kJ_per_mol": -80.7, "centre": "Mo6", "centre's_charge": 1.93, "centre's_neighbours": [{"atoms": "Mo6–O5", "group": "O(Mo), which leaves", "length_ang": 1.842, "bond_order": 0.88, "charge": -0.81, "hydrogen_bonds_accepted": 0}, {"atoms": "Mo6–O7", "group": "O", "length_ang": 1.708, "bond_order": 1.65, "charge": -0.67, "hydrogen_bonds_accepted": 0, "angle_from_the_leaving_atom": 110}, {"atoms": "Mo6–O8", "group": "O", "length_ang": 1.712, "bond_order": 1.64, "charge": -0.68, "hydrogen_bonds_accepted": 0, "angle_from_the_leaving_atom": 109}, {"atoms": "Mo6–O9", "group": "OH", "length_ang": 1.848, "bond_order": 0.93, "charge": -0.78, "hydrogen_bonds_accepted": 0, "angle_from_the_leaving_atom": 111}]}, {"point": "saddle 1", "what": "Between the two ends of its descents, Mo6–O10 forms and H19 moves from O10 to O15.", "unstable_mode_per_cm": "607i", "that_mode_mostly_changes": ["O15–H19", "O10–H19"], "free_energy_at_25_C_kJ_per_mol": {"ωB97M-V": 13.7, "PBE0-D3(BJ)": 3.9, "r²SCAN-D4": -4.8, "LC-ωPBE-D3(BJ)": 7.6, "ωB97M-V in C-PCM": 12.3}, "energy_without_thermal_terms_by_ωB97M-V_kJ_per_mol": -48.7, "centre": "Mo6", "centre's_charge": 1.91, "centre's_neighbours": [{"atoms": "Mo6–O5", "group": "O(Mo), which leaves", "length_ang": 1.902, "bond_order": 0.7, "charge": -0.81, "hydrogen_bonds_accepted": 0}, {"atoms": "Mo6–O7", "group": "O", "length_ang": 1.701, "bond_order": 1.73, "charge": -0.61, "hydrogen_bonds_accepted": 0, "angle_from_the_leaving_atom": 102}, {"atoms": "Mo6–O8", "group": "O", "length_ang": 1.706, "bond_order": 1.67, "charge": -0.66, "hydrogen_bonds_accepted": 0, "angle_from_the_leaving_atom": 112}, {"atoms": "Mo6–O9", "group": "OH", "length_ang": 1.856, "bond_order": 0.92, "charge": -0.79, "hydrogen_bonds_accepted": 0, "angle_from_the_leaving_atom": 120}, {"atoms": "Mo6–O10", "group": "O(C)", "length_ang": 2.579, "bond_order": 0.11, "charge": -0.59, "hydrogen_bonds_accepted": 1, "angle_from_the_leaving_atom": 75}], "other_changing_bonds": [{"atoms": "O10–H19", "length_ang": 1.207, "bond_order": 0.41}, {"atoms": "O15–H19", "length_ang": 1.205, "bond_order": 0.42}]}, {"point": "intermediate 1", "what": "an intermediate with the bond whole, and a new group other than water on the metal", "molecules": "Mo₂C₂H₈O₁₀ + 2 H₂O", "free_energy_at_25_C_kJ_per_mol": {"ωB97M-V": -10.4, "PBE0-D3(BJ)": -0.8, "r²SCAN-D4": -16.2, "LC-ωPBE-D3(BJ)": -9.7, "ωB97M-V in C-PCM": -29.3}, "energy_without_thermal_terms_by_ωB97M-V_kJ_per_mol": -90.4, "centre": "Mo6", "centre's_charge": 1.87, "centre's_neighbours": [{"atoms": "Mo6–O5", "group": "O(Mo), which leaves", "length_ang": 1.971, "bond_order": 0.59, "charge": -0.8, "hydrogen_bonds_accepted": 0}, {"atoms": "Mo6–O7", "group": "O", "length_ang": 1.698, "bond_order": 1.76, "charge": -0.58, "hydrogen_bonds_accepted": 0, "angle_from_the_leaving_atom": 101}, {"atoms": "Mo6–O8", "group": "O", "length_ang": 1.703, "bond_order": 1.75, "charge": -0.59, "hydrogen_bonds_accepted": 0, "angle_from_the_leaving_atom": 98}, {"atoms": "Mo6–O9", "group": "OH", "length_ang": 1.946, "bond_order": 0.69, "charge": -0.8, "hydrogen_bonds_accepted": 1, "angle_from_the_leaving_atom": 148}, {"atoms": "Mo6–O13", "group": "O(C)", "length_ang": 2.386, "bond_order": 0.16, "charge": -0.6, "hydrogen_bonds_accepted": 0, "angle_from_the_leaving_atom": 71}, {"atoms": "Mo6–O15", "group": "OH₂", "length_ang": 2.305, "bond_order": 0.22, "charge": -0.77, "hydrogen_bonds_accepted": 0, "angle_from_the_leaving_atom": 78}]}, {"point": "saddle 2", "what": "Between the two ends of its descents, Mo6–O10 forms.", "unstable_mode_per_cm": "67i", "that_mode_mostly_changes": ["Mo6–O10"], "free_energy_at_25_C_kJ_per_mol": {"ωB97M-V": 14.5, "PBE0-D3(BJ)": 31.8, "r²SCAN-D4": 10.1, "LC-ωPBE-D3(BJ)": 18.8, "ωB97M-V in C-PCM": -4.6}, "energy_without_thermal_terms_by_ωB97M-V_kJ_per_mol": -68.8, "centre": "Mo6", "centre's_charge": 1.89, "centre's_neighbours": [{"atoms": "Mo6–O5", "group": "O(Mo), which leaves", "length_ang": 1.823, "bond_order": 1.01, "charge": -0.75, "hydrogen_bonds_accepted": 0}, {"atoms": "Mo6–O7", "group": "O", "length_ang": 1.709, "bond_order": 1.67, "charge": -0.61, "hydrogen_bonds_accepted": 1, "angle_from_the_leaving_atom": 104}, {"atoms": "Mo6–O8", "group": "O", "length_ang": 1.702, "bond_order": 1.72, "charge": -0.61, "hydrogen_bonds_accepted": 0, "angle_from_the_leaving_atom": 103}, {"atoms": "Mo6–O9", "group": "OH₂", "length_ang": 2.263, "bond_order": 0.24, "charge": -0.71, "hydrogen_bonds_accepted": 0, "angle_from_the_leaving_atom": 162}, {"atoms": "Mo6–O10", "group": "O(C)", "length_ang": 2.788, "bond_order": 0.07, "charge": -0.62, "hydrogen_bonds_accepted": 0, "angle_from_the_leaving_atom": 84}, {"atoms": "Mo6–O13", "group": "O(C)", "length_ang": 2.077, "bond_order": 0.42, "charge": -0.65, "hydrogen_bonds_accepted": 1, "angle_from_the_leaving_atom": 88}]}, {"point": "intermediate 2", "what": "an intermediate with the bond whole, and a new group other than water on the metal", "molecules": "Mo₂C₂H₁₀O₁₁ + H₂O", "free_energy_at_25_C_kJ_per_mol": {"ωB97M-V": -5.2, "PBE0-D3(BJ)": 12.6, "r²SCAN-D4": -12.2, "LC-ωPBE-D3(BJ)": -1.5, "ωB97M-V in C-PCM": -32.3}, "energy_without_thermal_terms_by_ωB97M-V_kJ_per_mol": -88.4, "centre": "Mo6", "centre's_charge": 1.86, "centre's_neighbours": [{"atoms": "Mo6–O5", "group": "O(Mo), which leaves", "length_ang": 1.837, "bond_order": 0.92, "charge": -0.78, "hydrogen_bonds_accepted": 0}, {"atoms": "Mo6–O7", "group": "O", "length_ang": 1.703, "bond_order": 1.73, "charge": -0.61, "hydrogen_bonds_accepted": 0, "angle_from_the_leaving_atom": 108}, {"atoms": "Mo6–O8", "group": "O", "length_ang": 1.704, "bond_order": 1.74, "charge": -0.6, "hydrogen_bonds_accepted": 0, "angle_from_the_leaving_atom": 103}, {"atoms": "Mo6–O9", "group": "OH₂", "length_ang": 2.362, "bond_order": 0.18, "charge": -0.73, "hydrogen_bonds_accepted": 1, "angle_from_the_leaving_atom": 79}, {"atoms": "Mo6–O10", "group": "O(C)", "length_ang": 2.111, "bond_order": 0.41, "charge": -0.62, "hydrogen_bonds_accepted": 0, "angle_from_the_leaving_atom": 142}, {"atoms": "Mo6–O13", "group": "O(C)", "length_ang": 2.365, "bond_order": 0.19, "charge": -0.62, "hydrogen_bonds_accepted": 1, "angle_from_the_leaving_atom": 89}]}, {"point": "saddle 3", "what": "Between the two ends of its descents, H24 moves from O14 to O5.", "unstable_mode_per_cm": "689i", "that_mode_mostly_changes": ["O14–H24", "O5–H24"], "free_energy_at_25_C_kJ_per_mol": {"ωB97M-V": 17.8, "PBE0-D3(BJ)": 18.4, "r²SCAN-D4": 3.1, "LC-ωPBE-D3(BJ)": 14.9, "ωB97M-V in C-PCM": 6.4}, "energy_without_thermal_terms_by_ωB97M-V_kJ_per_mol": -45.8, "centre": "Mo6", "centre's_charge": 1.87, "centre's_neighbours": [{"atoms": "Mo6–O5", "group": "OH(Mo), which leaves", "length_ang": 2.264, "bond_order": 0.23, "charge": -0.83, "hydrogen_bonds_accepted": 0}, {"atoms": "Mo6–O7", "group": "O", "length_ang": 1.697, "bond_order": 1.75, "charge": -0.59, "hydrogen_bonds_accepted": 0, "angle_from_the_leaving_atom": 88}, {"atoms": "Mo6–O8", "group": "O", "length_ang": 1.699, "bond_order": 1.79, "charge": -0.56, "hydrogen_bonds_accepted": 0, "angle_from_the_leaving_atom": 166}, {"atoms": "Mo6–O9", "group": "OH", "length_ang": 1.893, "bond_order": 0.83, "charge": -0.78, "hydrogen_bonds_accepted": 0, "angle_from_the_leaving_atom": 81}, {"atoms": "Mo6–O10", "group": "O(C)", "length_ang": 2.349, "bond_order": 0.2, "charge": -0.61, "hydrogen_bonds_accepted": 0, "angle_from_the_leaving_atom": 78}, {"atoms": "Mo6–O13", "group": "O(C)", "length_ang": 2.137, "bond_order": 0.38, "charge": -0.61, "hydrogen_bonds_accepted": 1, "angle_from_the_leaving_atom": 78}], "other_changing_bonds": [{"atoms": "O5–H24", "length_ang": 1.185, "bond_order": 0.44}, {"atoms": "O14–H24", "length_ang": 1.235, "bond_order": 0.39}]}, {"point": "intermediate 3", "what": "an intermediate with the bond whole, and a new group other than water on the metal", "molecules": "Mo₂C₂H₁₀O₁₁ + H₂O", "free_energy_at_25_C_kJ_per_mol": {"ωB97M-V": 10.9, "PBE0-D3(BJ)": 36.1, "r²SCAN-D4": 13.4, "LC-ωPBE-D3(BJ)": 14.6, "ωB97M-V in C-PCM": -14.5}, "energy_without_thermal_terms_by_ωB97M-V_kJ_per_mol": -66.9, "centre": "Mo6", "centre's_charge": 1.88, "centre's_neighbours": [{"atoms": "Mo6–O5", "group": "OH(Mo), which leaves", "length_ang": 2.215, "bond_order": 0.27, "charge": -0.84, "hydrogen_bonds_accepted": 0}, {"atoms": "Mo6–O7", "group": "O", "length_ang": 1.695, "bond_order": 1.76, "charge": -0.58, "hydrogen_bonds_accepted": 0, "angle_from_the_leaving_atom": 91}, {"atoms": "Mo6–O8", "group": "OH", "length_ang": 1.899, "bond_order": 0.82, "charge": -0.79, "hydrogen_bonds_accepted": 0, "angle_from_the_leaving_atom": 82}, {"atoms": "Mo6–O9", "group": "O", "length_ang": 1.702, "bond_order": 1.77, "charge": -0.57, "hydrogen_bonds_accepted": 0, "angle_from_the_leaving_atom": 162}, {"atoms": "Mo6–O10", "group": "O(C)", "length_ang": 2.14, "bond_order": 0.37, "charge": -0.62, "hydrogen_bonds_accepted": 1, "angle_from_the_leaving_atom": 78}, {"atoms": "Mo6–O13", "group": "O(C)", "length_ang": 2.376, "bond_order": 0.19, "charge": -0.61, "hydrogen_bonds_accepted": 0, "angle_from_the_leaving_atom": 75}], "imaginary_modes_counted_as_real_per_cm": ["53i", "30i"]}, {"point": "saddle 4", "what": "Between the two ends of its descents, Mo6–O5 breaks.", "unstable_mode_per_cm": "42i", "that_mode_mostly_changes": ["O5–Mo6"], "free_energy_at_25_C_kJ_per_mol": {"ωB97M-V": 31.7, "PBE0-D3(BJ)": 27.5, "r²SCAN-D4": 18.4, "LC-ωPBE-D3(BJ)": 31.0, "ωB97M-V in C-PCM": 24.9}, "energy_without_thermal_terms_by_ωB97M-V_kJ_per_mol": -38.8, "centre": "Mo6", "centre's_charge": 1.9, "centre's_neighbours": [{"atoms": "Mo6–O5", "group": "OH(Mo), which leaves", "length_ang": 3.271, "bond_order": 0, "charge": -0.78, "hydrogen_bonds_accepted": 0}, {"atoms": "Mo6–O7", "group": "O", "length_ang": 1.702, "bond_order": 1.7, "charge": -0.61, "hydrogen_bonds_accepted": 1, "angle_from_the_leaving_atom": 72}, {"atoms": "Mo6–O8", "group": "O", "length_ang": 1.692, "bond_order": 1.78, "charge": -0.57, "hydrogen_bonds_accepted": 0, "angle_from_the_leaving_atom": 168}, {"atoms": "Mo6–O9", "group": "OH", "length_ang": 1.84, "bond_order": 0.97, "charge": -0.75, "hydrogen_bonds_accepted": 0, "angle_from_the_leaving_atom": 87}, {"atoms": "Mo6–O10", "group": "O(C)", "length_ang": 2.154, "bond_order": 0.37, "charge": -0.6, "hydrogen_bonds_accepted": 0, "angle_from_the_leaving_atom": 68}, {"atoms": "Mo6–O13", "group": "O(C)", "length_ang": 2.203, "bond_order": 0.3, "charge": -0.6, "hydrogen_bonds_accepted": 1, "angle_from_the_leaving_atom": 68}]}, {"point": "the products' complex", "molecules": "MoC₂H₉O₇⁺ + MoHO₄⁻ + H₂O", "free_energy_at_25_C_kJ_per_mol": {"ωB97M-V": 14.7, "PBE0-D3(BJ)": 22.8, "r²SCAN-D4": 7.9, "LC-ωPBE-D3(BJ)": 15.6, "ωB97M-V in C-PCM": 2.4}, "energy_without_thermal_terms_by_ωB97M-V_kJ_per_mol": -60.9, "centre": "Mo6", "centre's_charge": 1.89, "centre's_neighbours": [{"atoms": "Mo6–O5", "group": "OH(Mo), which leaves", "length_ang": 6.652, "bond_order": 0, "charge": -0.83, "hydrogen_bonds_accepted": 0}, {"atoms": "Mo6–O7", "group": "O", "length_ang": 1.692, "bond_order": 1.82, "charge": -0.54, "hydrogen_bonds_accepted": 0}, {"atoms": "Mo6–O8", "group": "OH₂", "length_ang": 2.096, "bond_order": 0.4, "charge": -0.7, "hydrogen_bonds_accepted": 0}, {"atoms": "Mo6–O9", "group": "O", "length_ang": 1.695, "bond_order": 1.8, "charge": -0.55, "hydrogen_bonds_accepted": 0}, {"atoms": "Mo6–O10", "group": "O(C)", "length_ang": 2.278, "bond_order": 0.22, "charge": -0.6, "hydrogen_bonds_accepted": 0}, {"atoms": "Mo6–O14", "group": "OH₂", "length_ang": 2.274, "bond_order": 0.23, "charge": -0.74, "hydrogen_bonds_accepted": 0}, {"atoms": "Mo6–O15", "group": "OH", "length_ang": 1.937, "bond_order": 0.71, "charge": -0.78, "hydrogen_bonds_accepted": 1}]}], "barrier": {"at_25_C_kJ_per_mol": {"ωB97M-V": 42.1, "PBE0-D3(BJ)": 36.9, "r²SCAN-D4": 34.6, "LC-ωPBE-D3(BJ)": 40.7, "ωB97M-V in C-PCM": 57.3}, "range_over_the_methods_kJ_per_mol": 22.7, "that_range_as_percent_of_ωB97M-V's_barrier": 54, "by_ωB97M-V_it_runs": "from intermediate 1 to saddle 4", "its_parts_by_ωB97M-V_kJ_per_mol": {"energy_in_a_vacuum": 22.4, "the_continuum": 29.2, "zero_point_energy": -9.2, "thermal_enthalpy": -1.2, "minus_T_times_entropy": 0.9}, "the_same_rise_by_the_structures'_B3LYP-D4_kJ_per_mol": 40.5}, "rates": [{"celsius": 25, "barrier_by_ωB97M-V_kJ_per_mol": 42.1, "log10_of_the_rate_per_second_with_1_mol_per_L_of_etchant": {"ωB97M-V": 5.4, "PBE0-D3(BJ)": 6.3, "r²SCAN-D4": 6.7, "LC-ωPBE-D3(BJ)": 5.7, "ωB97M-V in C-PCM": 2.8}}, {"celsius": 80, "barrier_by_ωB97M-V_kJ_per_mol": 44.1, "log10_of_the_rate_per_second_with_1_mol_per_L_of_etchant": {"ωB97M-V": 6.4, "PBE0-D3(BJ)": 5.8, "r²SCAN-D4": 7.7, "LC-ωPBE-D3(BJ)": 6.4, "ωB97M-V in C-PCM": 4.3}}], "another_path": {"mechanism": "binding first: the metal takes a new group, beside its waters or in place of one, and the bond breaks afterwards", "points": ["the reactants' complex", "saddle 1", "intermediate 1", {"point": "saddle 5", "what": "Between the two ends of its descents, Mo6–O5 breaks.", "unstable_mode_per_cm": "74i", "that_mode_mostly_changes": ["O5–Mo6"], "free_energy_at_25_C_kJ_per_mol": {"ωB97M-V": 42.9, "PBE0-D3(BJ)": 42.7, "r²SCAN-D4": 32.2, "LC-ωPBE-D3(BJ)": 40.7, "ωB97M-V in C-PCM": 33.1}, "energy_without_thermal_terms_by_ωB97M-V_kJ_per_mol": -27.3, "centre": "Mo6", "centre's_charge": 1.89, "centre's_neighbours": [{"atoms": "Mo6–O5", "group": "O(Mo), which leaves", "length_ang": 2.907, "bond_order": 0.06, "charge": -0.76, "hydrogen_bonds_accepted": 1}, {"atoms": "Mo6–O7", "group": "O", "length_ang": 1.701, "bond_order": 1.73, "charge": -0.6, "hydrogen_bonds_accepted": 0, "angle_from_the_leaving_atom": 74}, {"atoms": "Mo6–O8", "group": "OH", "length_ang": 1.858, "bond_order": 0.93, "charge": -0.76, "hydrogen_bonds_accepted": 0, "angle_from_the_leaving_atom": 81}, {"atoms": "Mo6–O9", "group": "O", "length_ang": 1.691, "bond_order": 1.8, "charge": -0.56, "hydrogen_bonds_accepted": 0, "angle_from_the_leaving_atom": 177}, {"atoms": "Mo6–O10", "group": "O(C)", "length_ang": 2.153, "bond_order": 0.29, "charge": -0.59, "hydrogen_bonds_accepted": 0, "angle_from_the_leaving_atom": 67}, {"atoms": "Mo6–O15", "group": "OH₂", "length_ang": 2.144, "bond_order": 0.35, "charge": -0.72, "hydrogen_bonds_accepted": 0, "angle_from_the_leaving_atom": 85}]}, "the products' complex"], "barrier_at_25_C_kJ_per_mol": {"ωB97M-V": 53.3, "PBE0-D3(BJ)": 43.5, "r²SCAN-D4": 48.4, "LC-ωPBE-D3(BJ)": 50.4, "ωB97M-V in C-PCM": 65.4}}, "a_third_path": {"mechanism": "binding first: the metal takes a new group, beside its waters or in place of one, and the bond breaks afterwards", "points": ["the reactants' complex", "saddle 1", "intermediate 1", {"point": "saddle 6", "what": "Between the two ends of its descents, H24 moves from O16 to O5.", "unstable_mode_per_cm": "602i", "that_mode_mostly_changes": ["O5–H24", "O16–H24"], "free_energy_at_25_C_kJ_per_mol": {"ωB97M-V": 20.6, "PBE0-D3(BJ)": 24.6, "r²SCAN-D4": 7.9, "LC-ωPBE-D3(BJ)": 17.3, "ωB97M-V in C-PCM": 9.8}, "energy_without_thermal_terms_by_ωB97M-V_kJ_per_mol": -46.4, "note": "By ωB97M-V, with the thermal terms, it lies under a neighbouring minimum, and so is no barrier from that side.", "centre": "Mo6", "centre's_charge": 1.88, "centre's_neighbours": [{"atoms": "Mo6–O5", "group": "OH(Mo), which leaves", "length_ang": 2.04, "bond_order": 0.47, "charge": -0.84, "hydrogen_bonds_accepted": 0}, {"atoms": "Mo6–O7", "group": "O", "length_ang": 1.699, "bond_order": 1.77, "charge": -0.58, "hydrogen_bonds_accepted": 0, "angle_from_the_leaving_atom": 96}, {"atoms": "Mo6–O8", "group": "OH", "length_ang": 1.908, "bond_order": 0.79, "charge": -0.8, "hydrogen_bonds_accepted": 0, "angle_from_the_leaving_atom": 152}, {"atoms": "Mo6–O9", "group": "O", "length_ang": 1.697, "bond_order": 1.77, "charge": -0.58, "hydrogen_bonds_accepted": 0, "angle_from_the_leaving_atom": 95}, {"atoms": "Mo6–O10", "group": "O(C)", "length_ang": 2.302, "bond_order": 0.19, "charge": -0.61, "hydrogen_bonds_accepted": 0, "angle_from_the_leaving_atom": 74}, {"atoms": "Mo6–O15", "group": "OH₂", "length_ang": 2.34, "bond_order": 0.19, "charge": -0.75, "hydrogen_bonds_accepted": 0, "angle_from_the_leaving_atom": 78}], "other_changing_bonds": [{"atoms": "O5–H24", "length_ang": 1.2, "bond_order": 0.41}, {"atoms": "O16–H24", "length_ang": 1.211, "bond_order": 0.41}]}, {"point": "intermediate 4", "what": "an intermediate with the bond whole, and a new group other than water on the metal", "molecules": "Mo₂C₂H₈O₁₀ + 2 H₂O", "free_energy_at_25_C_kJ_per_mol": {"ωB97M-V": 21.0, "PBE0-D3(BJ)": 29.6, "r²SCAN-D4": 15.2, "LC-ωPBE-D3(BJ)": 19.5, "ωB97M-V in C-PCM": 5.6}, "energy_without_thermal_terms_by_ωB97M-V_kJ_per_mol": -53.4, "centre": "Mo6", "centre's_charge": 1.88, "centre's_neighbours": [{"atoms": "Mo6–O5", "group": "OH(Mo), which leaves", "length_ang": 2.091, "bond_order": 0.39, "charge": -0.82, "hydrogen_bonds_accepted": 0}, {"atoms": "Mo6–O7", "group": "O", "length_ang": 1.697, "bond_order": 1.79, "charge": -0.56, "hydrogen_bonds_accepted": 0, "angle_from_the_leaving_atom": 95}, {"atoms": "Mo6–O8", "group": "OH", "length_ang": 1.898, "bond_order": 0.82, "charge": -0.78, "hydrogen_bonds_accepted": 0, "angle_from_the_leaving_atom": 154}, {"atoms": "Mo6–O9", "group": "O", "length_ang": 1.696, "bond_order": 1.78, "charge": -0.57, "hydrogen_bonds_accepted": 0, "angle_from_the_leaving_atom": 93}, {"atoms": "Mo6–O10", "group": "O(C)", "length_ang": 2.283, "bond_order": 0.2, "charge": -0.61, "hydrogen_bonds_accepted": 0, "angle_from_the_leaving_atom": 72}, {"atoms": "Mo6–O15", "group": "OH₂", "length_ang": 2.307, "bond_order": 0.21, "charge": -0.75, "hydrogen_bonds_accepted": 0, "angle_from_the_leaving_atom": 79}]}, {"point": "saddle 7", "what": "Between the two ends of its descents, Mo6–O5 breaks.", "unstable_mode_per_cm": "76i", "that_mode_mostly_changes": ["O5–Mo6"], "free_energy_at_25_C_kJ_per_mol": {"ωB97M-V": 48.7, "PBE0-D3(BJ)": 45.6, "r²SCAN-D4": 32.9, "LC-ωPBE-D3(BJ)": 46.4, "ωB97M-V in C-PCM": 37.3}, "energy_without_thermal_terms_by_ωB97M-V_kJ_per_mol": -25.1, "centre": "Mo6", "centre's_charge": 1.91, "centre's_neighbours": [{"atoms": "Mo6–O5", "group": "OH(Mo), which leaves", "length_ang": 3.009, "bond_order": 0.05, "charge": -0.81, "hydrogen_bonds_accepted": 1}, {"atoms": "Mo6–O7", "group": "O", "length_ang": 1.709, "bond_order": 1.67, "charge": -0.61, "hydrogen_bonds_accepted": 1, "angle_from_the_leaving_atom": 75}, {"atoms": "Mo6–O8", "group": "OH", "length_ang": 1.848, "bond_order": 0.97, "charge": -0.74, "hydrogen_bonds_accepted": 0, "angle_from_the_leaving_atom": 82}, {"atoms": "Mo6–O9", "group": "O", "length_ang": 1.687, "bond_order": 1.83, "charge": -0.54, "hydrogen_bonds_accepted": 0, "angle_from_the_leaving_atom": 176}, {"atoms": "Mo6–O10", "group": "O(C)", "length_ang": 2.14, "bond_order": 0.31, "charge": -0.59, "hydrogen_bonds_accepted": 0, "angle_from_the_leaving_atom": 65}, {"atoms": "Mo6–O15", "group": "OH₂", "length_ang": 2.163, "bond_order": 0.33, "charge": -0.71, "hydrogen_bonds_accepted": 0, "angle_from_the_leaving_atom": 82}]}, "the products' complex"], "barrier_at_25_C_kJ_per_mol": {"ωB97M-V": 59.1, "PBE0-D3(BJ)": 46.4, "r²SCAN-D4": 49.1, "LC-ωPBE-D3(BJ)": 56.0, "ωB97M-V in C-PCM": 69.6}}, "net_reaction": {"about": "That bond's reaction with the neutral reagent, between separate molecules in the continuum with no explicit water, each at 1 mol/L but for water, which is pure. Against eight measured equilibria, ωB97M-V's net reactions are 28 kJ/mol (109%) too favourable for the four in which HF replaces a borate's OH, and 6 (47%) off on average for the rest.", "smiles": "CC(=O)O + [O]=[Mo](=[O])([OH])[O][Mo](=[O])(=[O])[OH] >> CC(=O)[O][Mo](=[O])(=[O])[OH] + [O]=[Mo](=[O])([OH])[OH]", "free_energy_at_25_C_kJ_per_mol": {"ωB97M-V": 29.5, "PBE0-D3(BJ)": 33.3, "r²SCAN-D4": 30.5, "LC-ωPBE-D3(BJ)": 33.6, "CCSD(T)": 36.2, "ωB97M-V in C-PCM": 27.7}, "energy_without_thermal_terms_by_ωB97M-V_kJ_per_mol": 35.2}, "other_saddles_or_held_points": {"about": "These are the structures' own B3LYP-D4 energies, with no thermal terms, above the reactants' complex. None is on the paths above.", "list": [{"between": ["the products' complex", "intermediate 2"], "is_a_saddle": true, "energy_kJ_per_mol": 67.6, "changing_bonds_ang": ["O–Mo 3.20"]}]}, "starts_in_the_search": 8679, "series": ["MO₂(OH)–OMO₂OH, in which what changes is the element M", "MoO₂(OH)–OMoO₂OH with each etchant"], "structures_ang": {"the separate cluster": ["O 0.013 0.832 -2.370", "Mo 0.244 -0.690 -1.662", "O 1.974 -1.318 -1.981", "O -0.847 -1.778 -2.377", "O -0.124 -0.597 0.179", "Mo -0.273 0.577 1.640", "O 0.750 1.913 1.423", "O 0.221 -0.248 3.037", "O -2.016 1.222 1.820", "H 2.702 -0.685 -2.125", "H -2.645 0.774 2.417"], "the reactants' complex": ["O -1.370 -2.382 -0.072", "Mo -2.099 -1.308 1.056", "O -2.634 -2.293 2.333", "O -1.626 0.387 -0.485", "O -0.457 -0.621 1.843", "Mo 0.936 0.578 1.967", "O 2.338 -0.101 1.267", "O 1.246 0.894 3.621", "O 0.519 2.175 1.135", "O 0.680 -0.123 -1.749", "C 1.476 -1.051 -1.577", "C 2.905 -0.985 -2.013", "O 1.120 -2.192 -1.029", "O 1.248 2.519 -1.317", "O -2.798 0.619 2.197", "O -3.821 -1.006 0.270", "H -0.790 0.162 -0.971", "H 0.160 -2.200 -0.751", "H 2.189 2.741 -1.396", "H 3.238 0.059 -2.057", "H 2.969 -1.418 -3.026", "H 3.548 -1.576 -1.347", "H 1.168 1.589 -1.635", "H 0.829 2.352 0.175", "H -2.134 1.315 2.331", "H -1.453 1.243 -0.061", "H -3.815 -0.438 -0.520", "H -3.574 1.059 1.812"], "saddle 1": ["O 1.026 0.952 -2.107", "Mo 1.952 -0.263 -1.363", "O 3.473 -0.320 -2.129", "O 1.131 -1.920 -1.573", "O 2.198 0.111 0.444", "Mo 1.971 1.318 1.897", "O 3.555 1.467 2.498", "O 1.078 0.622 3.173", "O 1.539 3.091 1.557", "O -0.369 1.136 0.827", "C -1.059 2.063 0.239", "C -2.276 1.650 -0.540", "O -0.706 3.256 0.316", "O -1.521 -1.841 -1.764", "O -1.190 -1.131 0.845", "O 0.870 -2.757 1.256", "H 0.136 -1.942 -1.707", "H 0.631 3.269 1.118", "H -0.788 0.004 0.811", "H -2.929 1.025 0.087", "H -1.954 1.034 -1.395", "H -2.823 2.528 -0.902", "H -1.851 -1.144 -2.354", "H -2.007 -2.646 -2.008", "H -0.431 -1.742 1.086", "H -1.436 -1.385 -0.080", "H 0.614 -3.674 1.442", "H 1.166 -2.760 0.326"], "intermediate 1": ["O -2.527 1.530 -3.494", "Mo -1.875 0.599 -2.230", "O -2.617 1.148 -0.784", "O -2.371 -1.157 -2.694", "O -0.062 0.950 -2.263", "Mo 1.503 0.044 -1.481", "O 2.766 1.006 -2.083", "O 1.493 -1.354 -2.454", "O 2.321 -0.773 0.084", "O 0.337 -1.885 1.315", "C -0.662 -1.488 0.575", "C -2.025 -1.843 1.060", "O -0.470 -0.824 -0.460", "O -1.180 1.717 1.514", "O 1.082 1.694 0.073", "O 3.287 1.237 1.679", "H -2.304 -1.852 -2.015", "H 2.764 -0.144 0.707", "H 1.205 -1.530 0.916", "H -2.302 -1.109 1.835", "H -2.022 -2.839 1.523", "H -2.755 -1.785 0.245", "H -1.808 1.469 0.802", "H -1.231 0.995 2.159", "H 1.812 1.754 0.727", "H 0.243 1.653 0.611", "H 3.245 1.160 2.646", "H 4.155 1.627 1.486"], "saddle 2": ["O -2.503 2.001 -1.896", "Mo -2.065 1.059 -0.282", "O -1.273 2.264 0.625", "O -3.639 0.965 0.361", "O -1.249 -0.489 0.640", "Mo 0.178 -1.504 1.144", "O 0.299 -2.697 -0.073", "O -0.375 -2.262 2.564", "O 2.261 -2.141 1.759", "O 0.738 0.669 2.798", "C 1.353 0.985 1.773", "C 2.077 2.280 1.579", "O 1.401 0.133 0.773", "O -2.614 -0.780 -1.650", "O -0.065 0.872 -1.507", "O -0.238 -1.625 -2.601", "H -0.026 -2.078 -3.431", "H 2.690 -1.587 2.434", "H -1.827 -1.186 -2.096", "H 1.885 2.962 2.416", "H 1.765 2.740 0.630", "H 3.157 2.074 1.506", "H -3.216 -0.525 -2.367", "H 2.293 -3.049 2.108", "H 0.663 0.776 -0.858", "H -0.024 0.048 -2.047", "H 0.093 -2.189 -1.871", "H -1.741 2.283 -2.429"], "intermediate 2": ["O -0.057 -3.186 -2.130", "Mo -1.222 -1.939 -1.251", "O -2.464 -1.972 -2.411", "O -1.802 -2.868 0.067", "O -1.572 -0.187 -0.466", "Mo -1.233 1.489 0.204", "O -2.372 1.800 1.430", "O -1.682 2.517 -1.079", "O -0.085 0.141 1.766", "O 0.345 2.710 0.895", "C 1.288 2.268 0.129", "C 2.666 2.819 0.240", "O 0.965 1.343 -0.660", "O 0.783 -1.673 -0.051", "O 0.002 -0.460 -2.632", "O -1.770 -1.683 2.632", "H -2.649 -1.321 2.822", "H 0.386 0.589 2.487", "H 0.668 -1.011 0.672", "H 3.263 2.545 -0.637", "H 3.128 2.387 1.144", "H 2.630 3.909 0.371", "H 1.514 -1.337 -0.593", "H -0.731 -0.506 2.190", "H 0.498 0.211 -2.123", "H 0.658 -0.919 -3.180", "H -1.875 -2.181 1.793", "H 0.720 -3.485 -1.630"], "saddle 3": ["O 2.781 -1.553 -1.683", "Mo 2.285 -0.626 -0.336", "O 3.499 -0.666 0.863", "O 2.002 1.129 -0.842", "O 0.695 -1.366 0.295", "Mo -0.419 -1.279 2.265", "O -1.497 -2.430 1.638", "O -1.055 -0.850 3.780", "O 1.153 -2.148 2.865", "O 0.591 0.840 2.174", "C -0.373 1.249 1.481", "C -0.524 2.647 0.995", "O -1.273 0.361 1.194", "O -0.778 -2.195 -1.434", "O 0.160 1.590 -2.596", "O -1.939 0.163 -1.493", "H 1.317 1.320 -1.581", "H 1.718 -2.557 2.186", "H -1.875 0.315 -0.524", "H 0.364 3.240 1.240", "H -1.416 3.088 1.467", "H -0.695 2.636 -0.091", "H -0.264 -2.363 -2.241", "H -0.006 -1.816 -0.548", "H 0.363 1.204 -3.462", "H -0.630 1.096 -2.267", "H -1.322 -1.369 -1.605", "H -2.861 0.339 -1.739"], "intermediate 3": ["O 1.240 0.647 -3.192", "Mo -0.143 0.796 -2.217", "O -0.610 2.611 -2.626", "O -1.375 -0.063 -3.019", "O 0.271 -0.675 -0.904", "Mo 2.061 -1.505 0.103", "O 3.087 -0.658 -0.948", "O 1.458 -3.093 -0.745", "O 3.083 -2.232 1.254", "O 1.607 0.186 1.335", "C 0.625 -0.330 2.011", "C -0.125 0.512 2.981", "O 0.355 -1.527 1.758", "O -1.781 1.220 -0.551", "O 1.068 1.965 -0.623", "O -2.172 -1.444 -0.003", "H -2.172 -1.850 0.878", "H 1.273 1.474 0.206", "H -1.439 1.696 0.223", "H 0.578 1.054 3.630", "H -0.694 1.263 2.408", "H -0.816 -0.098 3.575", "H 0.901 -2.972 -1.533", "H -0.559 -1.112 -0.588", "H 0.674 2.811 -0.360", "H -2.116 0.360 -0.207", "H -1.478 2.916 -2.315", "H -2.803 -1.957 -0.532"], "saddle 4": ["O 3.514 -0.523 1.570", "Mo 1.823 -0.375 1.380", "O 1.103 0.008 2.879", "O 1.188 -2.002 0.724", "O 1.426 0.981 0.186", "Mo -1.310 1.125 -1.601", "O -0.153 2.153 -2.311", "O -2.807 1.473 -2.307", "O -0.904 -0.576 -2.173", "O -1.433 2.352 0.165", "C -1.645 1.373 0.960", "C -1.887 1.562 2.409", "O -1.650 0.234 0.385", "O -1.337 -2.400 1.146", "O 2.492 0.886 -2.169", "O 1.432 -1.701 -2.044", "H 1.922 1.007 -0.706", "H 0.015 -1.011 -2.150", "H -1.607 -1.468 0.995", "H -2.875 2.038 2.527", "H -1.134 2.249 2.819", "H -1.872 0.601 2.936", "H 0.211 -2.234 0.913", "H -1.541 -2.582 2.076", "H 1.780 1.381 -2.614", "H 2.254 -0.058 -2.301", "H 1.550 -2.496 -2.587", "H 1.447 -1.996 -1.105"], "the products' complex": ["O -0.922 -2.571 0.698", "Mo -2.197 -1.581 0.058", "O -1.629 -0.740 -1.358", "O -2.593 -0.380 1.256", "O -3.717 -2.611 -0.427", "Mo 0.670 2.265 0.680", "O -0.155 3.658 1.170", "O -0.397 0.964 1.930", "O 2.034 2.145 1.679", "O 1.167 0.223 -0.198", "C 1.580 -0.179 -1.300", "C 1.742 -1.630 -1.596", "O 1.928 0.649 -2.250", "O -1.092 1.814 -0.684", "O 1.480 2.885 -0.966", "O 0.635 -1.299 2.621", "H 0.093 0.121 2.235", "H 1.823 1.593 -1.912", "H -1.945 2.140 -0.356", "H 2.787 -1.902 -1.371", "H 1.558 -1.831 -2.659", "H 1.077 -2.221 -0.956", "H -1.297 0.635 1.650", "H -4.051 -3.288 0.187", "H 0.934 3.496 -1.493", "H -1.254 0.881 -0.992", "H 1.575 -1.376 2.394", "H 0.164 -1.858 1.959"], "saddle 5": ["O 2.104 1.709 1.145", "Mo 2.389 1.306 -0.539", "O 3.989 1.768 -0.951", "O 1.108 2.193 -1.658", "O 2.209 -0.409 -0.790", "Mo -0.490 -1.419 -1.170", "O 0.381 -1.880 -2.557", "O 0.090 -2.613 0.130", "O -2.091 -1.917 -1.390", "O -0.335 0.035 0.410", "C -0.697 0.177 1.599", "C -1.905 -0.490 2.156", "O -0.004 0.930 2.392", "O -3.000 1.614 -1.013", "O -0.884 0.482 -2.080", "O 2.655 -2.651 0.642", "H -0.140 1.145 -2.027", "H 0.842 1.273 1.915", "H -3.027 1.407 -0.064", "H -1.692 -1.570 2.215", "H -2.744 -0.359 1.458", "H -2.154 -0.107 3.151", "H 1.067 -2.700 0.380", "H 1.414 2.787 -2.364", "H -1.686 0.943 -1.676", "H -2.968 2.584 -1.053", "H 2.713 -1.785 0.170", "H 2.856 -2.452 1.570"], "saddle 6": ["O -1.458 2.615 -2.574", "Mo -0.137 1.873 -1.756", "O 0.500 0.606 -2.802", "O 1.070 3.076 -1.482", "O -0.910 1.245 -0.090", "Mo 0.010 0.529 1.585", "O 0.649 2.018 2.096", "O 1.171 -0.687 2.488", "O -1.423 0.313 2.467", "O 1.570 0.438 -0.106", "C 2.533 -0.214 -0.555", "C 3.594 -0.810 0.308", "O 2.652 -0.412 -1.836", "O -3.265 -1.677 0.286", "O -0.535 -1.452 0.465", "O -3.302 0.950 -0.051", "H -0.160 -1.525 -0.428", "H 1.834 -0.023 -2.320", "H -3.668 -2.004 1.108", "H 3.851 -0.114 1.117", "H 3.182 -1.726 0.764", "H 4.480 -1.072 -0.282", "H 2.094 -0.414 2.611", "H -2.104 1.124 -0.082", "H -1.511 -1.574 0.359", "H -3.623 -2.240 -0.420", "H -3.418 -0.041 0.041", "H -3.674 1.200 -0.914"], "intermediate 4": ["O -1.194 2.921 -2.414", "Mo 0.039 2.080 -1.564", "O 0.813 0.979 -2.697", "O 1.185 3.235 -0.996", "O -0.929 1.242 -0.066", "Mo -0.129 0.328 1.635", "O 0.457 1.774 2.302", "O 0.934 -0.955 2.545", "O -1.652 0.076 2.337", "O 1.509 0.417 0.048", "C 2.562 -0.130 -0.344", "C 3.515 -0.822 0.569", "O 2.870 -0.118 -1.606", "O -3.212 -1.784 -0.222", "O -0.563 -1.498 0.294", "O -3.420 0.943 -0.284", "H -0.083 -1.532 -0.548", "H 2.112 0.320 -2.140", "H -3.434 -2.284 -1.025", "H 3.660 -0.220 1.476", "H 3.063 -1.781 0.869", "H 4.470 -1.013 0.067", "H 1.824 -0.686 2.828", "H -1.964 1.154 -0.169", "H -1.523 -1.623 0.070", "H -3.681 -2.237 0.498", "H -3.490 -0.043 -0.317", "H -3.737 1.259 -1.145"], "saddle 7": ["O 3.541 2.165 -0.106", "Mo 1.898 1.703 0.097", "O 0.925 2.599 -1.050", "O 1.393 2.068 1.741", "O 1.678 -0.147 -0.233", "Mo -1.112 -0.828 -1.130", "O -0.096 -1.438 -2.361", "O -0.964 -2.068 0.232", "O -2.692 -1.087 -1.663", "O -0.981 0.607 0.452", "C -1.590 0.853 1.522", "C -2.942 0.313 1.826", "O -1.026 1.591 2.420", "O 2.711 -1.553 -2.192", "O -0.996 1.138 -2.025", "O 1.083 -1.851 1.791", "H -0.886 1.114 -2.991", "H -0.059 1.834 2.153", "H 1.799 -1.645 -2.536", "H -2.814 -0.739 2.132", "H -3.560 0.323 0.918", "H -3.417 0.871 2.641", "H -0.170 -2.086 0.874", "H 2.199 -0.622 -0.951", "H -0.281 1.758 -1.667", "H 3.189 -1.049 -2.869", "H 1.488 -1.212 1.157", "H 1.684 -2.611 1.816"]}, "run_times": ["search by a learned potential (OrbMol-v2) plus a model of solvation (28 atoms): 832 s on 32 vCPUs (AMD EPYC).", "convergence of saddles, with the descents to their ends, by B3LYP-D4 in C-PCM water, in PySCF, 17 runs (28 atoms): 400 to 2,056 s each on 16 vCPUs (AMD EPYC, Intel Xeon).", "relaxation of the lowest candidates by B3LYP-D4 in C-PCM water, in PySCF, 14 runs (28 atoms): 181 to 1,459 s each on 16 vCPUs (AMD EPYC, Intel Xeon).", "search by a learned potential (OrbMol-v2) plus a model of solvation, 6 runs (11 to 28 atoms): 89 to 1,817 s each on 16 vCPUs (AMD EPYC, Intel Xeon).", "vibrations by B3LYP-D4 in C-PCM water, in PySCF, 19 runs (28 atoms): 809 to 1,747 s each on 32 vCPUs (AMD EPYC, Intel Xeon).", "def2-TZVPD single points in PySCF, in four functionals in SMD water, and in ωB97M-V also in C-PCM and a vacuum, 25 runs (28 atoms): 1,213 to 2,087 s each on 8 vCPUs (AMD EPYC, Intel Xeon).", "relaxation of the lowest candidates by B3LYP-D4 in C-PCM water, in PySCF (11 atoms): 548 s on 8 vCPUs (Intel Xeon).", "vibrations by B3LYP-D4 in C-PCM water, in PySCF, 2 runs (11 to 17 atoms): 131 to 165 s each on 16 vCPUs (AMD EPYC).", "relaxation of the lowest candidates by B3LYP-D4 in C-PCM water, in PySCF, 4 runs (7 to 17 atoms): 30 to 507 s each on 4 vCPUs (AMD EPYC).", "search by a learned potential (OrbMol-v2) plus a model of solvation, 2 runs (7 to 8 atoms): 22 to 157 s each on 4 vCPUs (AMD EPYC).", "vibrations by B3LYP-D4 in C-PCM water, in PySCF, 3 runs (7 to 12 atoms): 50 to 568 s each on 4 vCPUs (AMD EPYC).", "def2-TZVPD single points in PySCF, in four functionals in SMD water, and in ωB97M-V also in C-PCM and a vacuum, 5 runs (7 to 17 atoms): 44 to 608 s each on 4 vCPUs (AMD EPYC, Intel Xeon)."]}